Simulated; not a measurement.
{"formula": "W2O3(PO4)2", "space_group": "Pnma", "property": "point defect", "of": {"defect": "Nb on W's site", "site": ["W", "4c", 0.1975, 0.25, 0.597]}, "method": {"name": "r²SCAN supercell at one k-point, searched from several starting structures in PBEsol, relaxed in VASP, given its energies by single points in our DFT code, corrected for its size, and set against HSE06's band edges", "program": "VASP 6.6.1 for the supercells' structures, with our DFT code for their energies, our DFT code for the band edges and the permittivity, and pydefect 0.10.1 for the correction", "known_error": "Twenty-four acceptors' levels were 0.26 eV from measured ones on average, and mostly too deep, and localised holes were up to 0.8 eV too deep; formation energies were 0.5 eV off for Schottky and Frenkel pairs, nearly all in halides, and a like calculation of neutral oxygen vacancies was 0.8 eV off. All those tests but the oxygen vacancies' had VASP's energies for the supercells, and not our DFT code's. The cells weren't relaxed again in our DFT code, which would usually change the energies only slightly. A capture's relaxation and emission peak are more sensitive to that."}, "notes": ["Where Nb has a partly filled d or f shell, its levels are less sure, since r²SCAN misplaces such a shell.", "The remaining notes are on the crystal's structure and ground state.", "The gap in r²SCAN is typically 20 to 30% too narrow, by our tests."], "values": {"host_band_gap_eV": 3.96, "stable_charges": [2, 1, 0, -1], "transition_levels": [{"charges": "+2/+1", "above_valence_band_eV": 1.15, "below_conduction_band_eV": 2.81}, {"charges": "+1/0", "above_valence_band_eV": null, "below_conduction_band_eV": null}, {"charges": "0/-1", "above_valence_band_eV": 1.55, "below_conduction_band_eV": 2.41, "kind": "hole localised at the defect"}], "formation_energy_with_fermi_level_at_valence_band_top_eV": {"+2": -0.18, "+1": null, "0": 2.16, "-1": 3.71}, "formation_energy_with_fermi_level_in_mid_gap_eV": 1.73, "growth_for_these_energies": {"favours_the_defect": "most", "chemical_potentials_from_elements_at_0_K_eV": {"Nb": -8.02, "W": -5.95}, "in_equilibrium_with": ["O₂ gas at 1000 K and 1 bar", "solid NbO(PO₄) from the Materials Project"]}, "unpaired_electrons": {"+2": 1, "+1": null, "0": 1, "-1": 0}, "capture_of_a_carrier": {"charge_before": 0, "captures": "electron", "zero_phonon_line_eV": 2.41, "relaxation_energy_eV": 1.57, "mean_phonon_energy_meV": 79, "huang_rhys_factor": 19.9, "classical_barrier_to_nonradiative_capture_eV": 0.11, "emission_peak_if_radiative_eV": null, "emission_width_at_300_K_eV": null}}, "structure": {"cell": {"a": 15.841, "b": 6.256, "c": 8.019}, "sites": [["W", "4c", 0.0606, 0.25, 0.2356], ["W", "4c", 0.1975, 0.25, 0.597], ["P", "4c", 0.2449, 0.25, 0.003], ["P", "4c", 0.4153, 0.25, 0.5915], ["O", "4c", 0.1043, 0.25, 0.6985], ["O", "4c", 0.1525, 0.25, 0.0399], ["O", "4c", 0.157, 0.25, 0.376], ["O", "4c", 0.2617, 0.25, 0.8148], ["O", "4c", 0.3278, 0.25, 0.5176], ["O", "4c", 0.4813, 0.25, 0.453], ["O", "4c", 0.4881, 0.25, 0.1097], ["O", "8d", 0.0683, 0.5556, 0.206], ["O", "8d", 0.2095, 0.556, 0.5818]], "relaxed_in": "r²SCAN", "starting_structure": "a calculated one from the Materials Project"}, "ground_state": {"method": "r²SCAN", "program": "our DFT code", "energy_above_hull_meV_per_atom": 0, "magnetic_order": "none"}, "notes_on_the_results": {"notes": ["Charges from +3 to −1 were calculated, in a supercell of 120 atoms whose images lie 10.2 Å apart. There, at one mean-value k-point, away from Γ, VASP relaxed 17 defect structures with PBEsol, and then, with r²SCAN, the best at each charge that the defect held. A relaxation stops, often at its first step in the second functional, once it is predicted to gain under 4 meV more in the first or 8 meV in the second, and that gain is counted. One that runs out of steps may have up to 50 meV left. The size correction (after Kumagai and Oba) uses a static permittivity of 11.0 to 12.2 by axis. Of two sites it is on the one that is lowest at a charge of −1, by 0.04 eV in PBEsol. Its other charges were started only there, and on another site its levels may differ.", "Aligned by the mean electrostatic potential, HSE06's valence-band top lies 0.78 eV below r²SCAN's, and its conduction-band bottom 0.39 eV above r²SCAN's, whose gap is 2.79 eV with the supercell's settings. These values leave out spin–orbit coupling, which hardly changes the ground state's gap. Unless it is said below, a deep level stays put while those edges move, so its depth changes by that edge's shift.", "The formation energies and levels are from single points in our DFT code with r²SCAN, at the same k-point, on the structures that VASP relaxed: the perfect cell's and the defect's at charges of +3, +2, +1, 0 and −1, and also as the trapped hole distorts it. The elements' energies are our DFT code's too, as the chemical potentials are. The structures, the spins, the orbitals that decide which states count and the relaxation that follows a capture are VASP's. So are r²SCAN's own gap and band edges above, and the energy by which the perfect crystal traps a carrier, which therefore compares only roughly with the energies here.", "The level (+1/0) isn't settled, since if the localised hole comes out too deep, it comes out too near the valence band. At the level (0/−1) the hole is localised on a single O (one with 1 Nb neighbour). Its energy is taken from the orbital that it empties, in the distorted cell with that orbital filled, since r²SCAN would spread it out, and moves with the valence-band top from r²SCAN to HSE06.", "At a charge of −1, it has 5 O at 1.73 to 2.08 Å, where W had 5 O at 1.69 to 2.02 Å. At a charge of +1, it has 6 O at 1.89 to 2.13 Å, where W had 6 O at 1.69 to 2.16 Å, and lies 0.3 Å off the site, and one O atom has moved 1.0 Å off its site, and two O have formed a bond of 1.48 Å. At a charge of +2, with one unpaired electron and 90% of the atoms' spin on two O, it has 6 O at 1.87 to 2.20 Å, where W had 5 O at 1.69 to 2.02 Å, and lies 0.5 Å off the site, and one O atom has moved 1.0 Å off its site, and two O have formed a bond of 1.35 Å. At a charge of 0 the defect has the localised hole. 70% of its orbital is on one O, with 10% on one Nb and 14% in all on two more O nearby. The first O's bond to Nb, of 1.73 Å, lengthens by 0.15 Å.", "At a charge of 0 the defect can capture an electron from the conduction-band bottom, which frees 2.41 eV. The atoms then move, by 3.8 amu^½ Å in mass-weighted distance, and give 1.57 eV to phonons, so the emission peaks at 0.84 eV. Of that relaxation, 0.31 eV is the correction for the cell's size, mostly for the ions' polarisation beyond it. The motion and its forces are only those within the cell. By the forces that set off that motion, the phonons' mean energy is 79 meV, and so the Huang–Rhys factor is 20. That makes the band 0.83 eV wide at half its height in the cold, and 0.87 eV at 300 K. The two states' parabolas cross 0.11 eV up, which is the classical barrier to capture without light. Any error in HSE06's gap passes into these energies. Stiff modes rule the phonons' mean energy, so the Huang–Rhys factor is a lower bound. This isn't the light of a transition within Nb's own d or f shells, which wasn't calculated. By these energies so much of what the capture frees goes to phonons that it would hardly give light, so its peak and width are only for information. The electron is taken from its band's edge, though by this method it first traps itself in this crystal, by 0.49 eV, which would lower the zero-phonon line by as much. In our tests in GaN, this method's emission peaks were 0.15 to 0.9 eV too low.", "By this method a hole also traps itself in the perfect crystal, by 0.81 eV, so no more than the rest of its depth binds it to the defect.", "O₂ is taken as no richer than at 1000 K and 1 bar, and all else is at 0 K. With the Fermi level near enough to the valence-band top, or less than 0.25 eV below the conduction-band bottom, its energy is below zero, so it would form until it had pushed the Fermi level back.", "The charges +1 and 0 are stable by 0.18 eV at most, which is within this method's error, so they may not all be stable. This Nb has no valence electron left to give once the defect's charge is −1, so at +1 the further holes are on the host's atoms. Only the nearest neighbours are listed, so longer bonds may be left out. In such a compound of W, HSE06's gap may be too wide as well as too narrow, and the levels' depths err with it. The edges' error also passes into the formation energies of charged states, and of those with a shallow or localised carrier.", "With two or more holes, this defect may have a lower structure than the search found, since two O atoms can then bond, and not every pair was tried. So the values that this is likeliest to change aren't given, and the others are for the structures that were found."]}, "run_times": {"this_property": ["Our DFT code, r²SCAN single point, 8 runs: from 30 s (60 atoms, 12 k-points) to 4.1 min (120 atoms, 1 k-point, spin-polarised) on 4 vCPUs, summing to 17 min.", "Our DFT code, HSE06 single point with band energies (60 atoms, 8 k-points, bands at 2 k-points): 3.2 min on 32 vCPUs (AMD EPYC).", "Our DFT code, r²SCAN single point with band energies (60 atoms, 30 k-points, bands at 4 k-points): 20 s on 16 vCPUs (AMD EPYC).", "Our DFT code, r²SCAN single point with band energies (60 atoms, 30 k-points, bands at 12 k-points): 3.5 min on 4 vCPUs (Intel Xeon).", "Our DFT code, r²SCAN DFPT Γ-point phonons, permittivity and Born charges with their ground state (60 atoms, 12 k-points, further k-points of its own for the field's response): 6.3 min on 16 vCPUs (AMD EPYC).", "pydefect, finite-size charge corrections, 28 runs: 2 to 6 s each on 4 vCPUs (AMD EPYC), summing to 90 s.", "Its runs, timed or not, include those on the perfect crystal, and any on an element, but not those behind its hull of competing phases."]}}